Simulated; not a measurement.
{"material": "RhGa on diamond(110)", "family": "contacts to diamond", "design": {"semiconductor": "diamond", "face": "(110)", "contact": "RhGa", "termination": null}, "name": "RhGa on diamond(110)", "semiconductor": "diamond", "semiconductor_face": "(110)", "contact": "RhGa", "contact_structure": "relaxed from COD 1540930", "contact_space_group": "Pm-3m", "spin": "none, so any magnetic order is left out", "terminating_element": null, "segregated_element": null, "method": "Periodic cells of alternating semiconductor and contact, each with two interfaces and its own orientation of the contact, which takes the strain. The learned potential PET-MAD chose each cell's endings and arrangement. Our DFT code then relaxed all but the semiconductor's middle in r²SCAN (PAW, 480 eV). A barrier joins r²SCAN's Fermi level to the bulk's HSE06 band edges through the electrostatic potential in that middle, with spin–orbit coupling in the valence edge. It and the interface energy are means of the cell's two interfaces. The interface energy is against the bulk semiconductor and the strained contact, whose strain energy is the learned potential's, at the chemical potentials given, and against the pure element for any added atoms. A relaxation has settled once its forces are under 0.12 eV/Å and the next step promises under 0.03 eV, or once they are under 0.35 eV/Å and two steps have gained under 0.03 eV.", "check_against_measurements": {"summary": "This method failed its comparison with measurements on such contacts. Against published hole barriers of 38 contacts on bare or terminated diamond, it was 0.62 eV off (root mean square), and 0.31 eV too high on average. The difference between two contacts or terminations was 0.66 eV off, which ties with the 0.67 eV of predicting none. Compounds and interface energies are unchecked. That comparison came before terminated faces were made to keep their order, and a rerun of most of those cases was no better. The calculated gap is 5.30 eV, against a measured 5.47 (as quoted by Baumann and Nemanich, Journal of Applied Physics 83, 2072, 1998). So these values are this method's, and aren't known to be a real contact's.", "properties": {}}, "notes": ["every interface is clean and at 0 K; the search lets the outer 3 to 4 Å of each crystal mix, which for a reactive metal can take up most or all of the contact, as that may be only 11 Å thick", "the search is short and can miss the lowest arrangement, and the barriers have no image lowering or band bending", "the k-mesh is shifted to leave out the zone's centre, so states at a band's very edge aren't sampled; a negative barrier means that the Fermi level lies in the band, and its size is rough", "VASP supplied the band edges' small steps from the k-mesh to the true extrema, and the spin–orbit shift"], "electron_barrier_eV": 4.28, "hole_barrier_eV": 1.02, "hse06_band_gap_eV": 5.3, "interface_energy_J_per_m2": 4.15, "values_are": "means over the cells", "cells_without_a_result": 0, "barrier_standard_error_eV": 0.07, "barrier_standard_error_is": "from the 0.14 eV by which such a contact's cells usually scatter", "chemical_potentials_against_the_elements_eV": {"C": 0.0, "Rh": -0.73, "Ga": -0.73}, "cells": [{"contact_face": "(110)", "contact_strains_percent": [2.7, 2.7], "area_angstrom2": 26.9, "formula": "C84Ga14Rh12", "electron_barrier_eV": 4.23, "hole_barrier_eV": 1.06, "interface_energy_J_per_m2": 4.0, "k_mesh": [6, 4, 1], "largest_force_eV_per_angstrom": 0.329, "relaxation_settled": true, "thickest_mixed_layer_angstrom": 0.0, "contact_atoms": 26, "contact_atoms_over_3.6_angstrom_from_the_semiconductors": 20, "structure_from_the_learned_potential": {"lattice_angstrom": [[2.518, 3.561, 0.0], [-5.035, 3.561, 0.0], [-2.745, -0.383, 31.882]], "species": ["Ga", "Ga", "Rh", "Rh", "Ga", "Rh", "Ga", "C", "C", "C", "C", "C", "C", "C", "C", "C", "C", "C", "C", "C", "C", "C", "C", "C", "C", "C", "C", "C", "C", "C", "C", "C", "C", "C", "C", "C", "C", "C", "C", "C", "C", "C", "C", "C", "C", "C", "C", "C", "C", "C", "C", "C", "C", "C", "C", "C", "C", "C", "C", "C", "C", "C", "C", "C", "C", "C", "C", "C", "C", "C", "C", "C", "C", "C", "C", "C", "C", "C", "C", "C", "C", "C", "C", "C", "C", "C", "C", "C", "C", "C", "C", "Ga", "Rh", "Ga", "Rh", "Rh", "Ga", "Ga", "Rh", "Ga", "Rh", "Ga", "Rh", "Ga", "Rh", "Ga", "Rh", "Ga", "Rh", "Ga"], "cartesian_positions_angstrom": [[-1.148, 1.604, -10.534], [-3.7, 3.247, -10.484], [-1.151, 4.2, -10.618], [1.36, 2.428, -10.58], [0.266, 3.652, -8.604], [0.126, 0.705, -8.521], [-2.321, 4.132, -8.371], [-2.514, 2.607, -6.974], [-2.518, 6.241, -6.932], [-1.282, 5.368, -6.938], [1.238, 1.819, -6.889], [-1.231, 1.804, -6.894], [-0.004, 2.657, -6.893], [-1.271, 4.449, -5.69], [-3.778, 4.434, -5.673], [-2.517, 3.551, -5.679], [1.263, 4.439, -5.673], [-0.004, 0.003, -5.663], [-0.004, 3.576, -5.659], [-2.513, 2.661, -4.415], [0.0, 2.675, -4.408], [-2.517, 6.227, -4.414], [-1.26, 5.337, -4.42], [-1.252, 1.782, -4.407], [1.261, 1.78, -4.406], [-2.518, 3.561, -3.147], [-1.259, 4.451, -3.147], [-2.518, 7.121, -3.147], [-3.777, 4.451, -3.147], [0.0, 3.561, -3.147], [-1.259, 0.89, -3.147], [-1.259, 5.341, -1.888], [-2.518, 2.67, -1.888], [-3.777, 5.341, -1.888], [-2.518, 6.231, -1.888], [-1.259, 1.78, -1.888], [0.0, 2.67, -1.888], [-2.518, 3.561, -0.629], [-1.259, 4.451, -0.629], [-2.518, 7.121, -0.629], [-3.777, 4.451, -0.629], [0.0, 3.561, -0.629], [1.259, 4.451, -0.629], [-1.259, 5.341, 0.629], [-2.518, 2.67, 0.629], [-3.777, 5.341, 0.629], [-2.518, 6.231, 0.629], [-1.259, 1.78, 0.629], [0.0, 2.67, 0.629], [-2.518, 3.561, 1.888], [-1.259, 4.451, 1.888], [-2.518, 7.121, 1.888], [-3.777, 4.451, 1.888], [0.0, 3.561, 1.888], [1.259, 4.451, 1.888], [-1.259, 5.341, 3.147], [-2.518, 2.67, 3.147], [-3.777, 5.341, 3.147], [-2.518, 6.231, 3.147], [-1.259, 1.78, 3.147], [0.0, 2.67, 3.147], [-1.256, 4.45, 4.408], [-2.514, 3.56, 4.406], [0.001, 3.56, 4.408], [1.256, 4.453, 4.407], [-0.003, 0.004, 4.402], [-3.774, 4.446, 4.399], [-2.523, 6.232, 5.658], [-1.262, 5.342, 5.662], [-2.521, 2.673, 5.664], [-1.261, 1.781, 5.667], [0.0, 2.669, 5.664], [-3.782, 5.336, 5.653], [-1.265, 4.45, 6.919], [-2.523, 7.122, 6.918], [-2.525, 3.557, 6.922], [-1.259, 0.893, 6.926], [-3.786, 4.458, 6.913], [-0.004, 3.561, 6.923], [-2.528, 2.656, 8.18], [-2.523, 6.231, 8.176], [-1.276, 5.355, 8.185], [-0.009, 2.68, 8.193], [1.251, 1.796, 8.184], [-1.262, 1.787, 8.198], [-1.292, 4.434, 9.412], [-2.526, 3.59, 9.404], [-3.766, 4.421, 9.408], [1.276, 4.431, 9.451], [-2.524, 7.119, 9.45], [-0.01, 3.633, 9.483], [-0.205, 2.107, 10.885], [-2.646, 5.538, 11.033], [-2.785, 2.588, 11.115], [-3.883, 3.822, 13.087], [-1.368, 2.052, 13.132], [1.182, 3.005, 12.996], [-1.37, 4.643, 13.05], [-2.641, 5.596, 15.146], [-2.656, 2.939, 15.134], [-0.101, 3.833, 15.156], [-0.096, 1.15, 15.136], [-3.896, 3.814, 17.196], [-1.373, 4.713, 17.198], [-1.368, 2.052, 17.198], [1.146, 2.933, 17.198], [-2.645, 5.593, 19.24], [-2.61, 2.927, 19.259], [-0.106, 3.83, 19.247], [-0.131, 1.156, 19.26]]}, "structure_relaxed_in_r2scan": {"lattice_angstrom": [[2.518, 3.561, 0.0], [-5.035, 3.561, 0.0], [-2.793, -0.343, 31.871]], "species": ["Ga", "Ga", "Rh", "Rh", "Ga", "Rh", "Ga", "C", "C", "C", "C", "C", "C", "C", "C", "C", "C", "C", "C", "C", "C", "C", "C", "C", "C", "C", "C", "C", "C", "C", "C", "C", "C", "C", "C", "C", "C", "C", "C", "C", "C", "C", "C", "C", "C", "C", "C", "C", "C", "C", "C", "C", "C", "C", "C", "C", "C", "C", "C", "C", "C", "C", "C", "C", "C", "C", "C", "C", "C", "C", "C", "C", "C", "C", "C", "C", "C", "C", "C", "C", "C", "C", "C", "C", "C", "C", "C", "C", "C", "C", "C", "Ga", "Rh", "Ga", "Rh", "Rh", "Ga", "Ga", "Rh", "Ga", "Rh", "Ga", "Rh", "Ga", "Rh", "Ga", "Rh", "Ga", "Rh", "Ga"], "cartesian_positions_angstrom": [[-1.126, 1.576, -10.535], [-3.672, 3.21, -10.461], [-1.129, 4.149, -10.604], [1.397, 2.445, -10.573], [0.293, 3.606, -8.594], [0.175, 0.729, -8.507], [-2.301, 4.112, -8.359], [-2.512, 2.602, -6.952], [-2.518, 6.24, -6.926], [-1.287, 5.373, -6.917], [1.239, 1.804, -6.886], [-1.248, 1.817, -6.864], [-0.007, 2.642, -6.861], [-1.263, 4.449, -5.68], [-3.776, 4.433, -5.668], [-2.514, 3.557, -5.669], [1.261, 4.43, -5.673], [-0.007, 0.003, -5.656], [-0.007, 3.578, -5.647], [-2.519, 2.665, -4.41], [-0.009, 2.668, -4.396], [-2.521, 6.222, -4.402], [-1.264, 5.342, -4.406], [-1.264, 1.781, -4.405], [1.254, 1.778, -4.406], [-2.518, 3.561, -3.147], [-1.259, 4.451, -3.147], [-2.518, 7.121, -3.147], [-3.777, 4.451, -3.147], [0.0, 3.561, -3.147], [-1.259, 0.89, -3.147], [-1.259, 5.341, -1.888], [-2.518, 2.67, -1.888], [-3.777, 5.341, -1.888], [-2.518, 6.231, -1.888], [-1.259, 1.78, -1.888], [0.0, 2.67, -1.888], [-2.518, 3.561, -0.629], [-1.259, 4.451, -0.629], [-2.518, 7.121, -0.629], [-3.777, 4.451, -0.629], [0.0, 3.561, -0.629], [1.259, 4.451, -0.629], [-1.259, 5.341, 0.629], [-2.518, 2.67, 0.629], [-3.777, 5.341, 0.629], [-2.518, 6.231, 0.629], [-1.259, 1.78, 0.629], [0.0, 2.67, 0.629], [-2.518, 3.561, 1.888], [-1.259, 4.451, 1.888], [-2.518, 7.121, 1.888], [-3.777, 4.451, 1.888], [0.0, 3.561, 1.888], [1.259, 4.451, 1.888], [-1.259, 5.341, 3.147], [-2.518, 2.67, 3.147], [-3.777, 5.341, 3.147], [-2.518, 6.231, 3.147], [-1.259, 1.78, 3.147], [0.0, 2.67, 3.147], [-1.262, 4.449, 4.405], [-2.522, 3.558, 4.405], [0.001, 3.561, 4.408], [1.259, 4.449, 4.403], [-0.001, -0.002, 4.406], [-3.779, 4.451, 4.405], [-2.515, 6.227, 5.665], [-1.258, 5.336, 5.669], [-2.518, 2.664, 5.659], [-1.258, 1.777, 5.667], [-0.003, 2.668, 5.667], [-3.777, 5.342, 5.664], [-1.261, 4.441, 6.928], [-2.517, 7.121, 6.927], [-2.516, 3.554, 6.919], [-1.254, 0.886, 6.928], [-3.778, 4.451, 6.926], [0.0, 3.566, 6.93], [-2.514, 2.649, 8.174], [-2.512, 6.228, 8.188], [-1.263, 5.356, 8.194], [-0.001, 2.681, 8.193], [1.258, 1.796, 8.19], [-1.25, 1.782, 8.202], [-1.28, 4.416, 9.389], [-2.514, 3.583, 9.39], [-3.756, 4.426, 9.409], [1.277, 4.418, 9.442], [-2.522, 7.117, 9.456], [-0.019, 3.63, 9.482], [-0.222, 2.117, 10.887], [-2.697, 5.502, 11.035], [-2.815, 2.622, 11.124], [-3.918, 3.787, 13.102], [-1.392, 2.083, 13.134], [1.151, 3.022, 12.989], [-1.395, 4.656, 13.064], [-2.681, 5.593, 15.145], [-2.677, 2.946, 15.136], [-0.108, 3.856, 15.171], [-0.122, 1.166, 15.125], [-3.929, 3.812, 17.194], [-1.397, 4.725, 17.2], [-1.383, 2.076, 17.206], [1.121, 2.944, 17.2], [-2.686, 5.593, 19.228], [-2.636, 2.943, 19.264], [-0.113, 3.856, 19.255], [-0.155, 1.163, 19.275]]}}, {"contact_face": "(110)", "contact_strains_percent": [-3.2, -3.2], "area_angstrom2": 35.9, "formula": "C96Ga19Rh19", "electron_barrier_eV": 4.41, "hole_barrier_eV": 0.89, "interface_energy_J_per_m2": 3.94, "k_mesh": [6, 4, 1], "largest_force_eV_per_angstrom": 0.263, "relaxation_settled": true, "thickest_mixed_layer_angstrom": 0.0, "contact_atoms": 38, "contact_atoms_over_3.6_angstrom_from_the_semiconductors": 30, "structure_from_the_learned_potential": {"lattice_angstrom": [[5.035, 0.0, 0.0], [0.0, 7.121, 0.0], [-0.427, 0.576, 30.042]], "species": ["Rh", "Rh", "Ga", "Ga", "Ga", "Rh", "Ga", "Ga", "Rh", "Rh", "C", "C", "C", "C", "C", "C", "C", "C", "C", "C", "C", "C", "C", "C", "C", "C", "C", "C", "C", "C", "C", "C", "C", "C", "C", "C", "C", "C", "C", "C", "C", "C", "C", "C", "C", "C", "C", "C", "C", "C", "C", "C", "C", "C", "C", "C", "C", "C", "C", "C", "C", "C", "C", "C", "C", "C", "C", "C", "C", "C", "C", "C", "C", "C", "C", "C", "C", "C", "C", "C", "C", "C", "C", "C", "C", "C", "C", "C", "C", "C", "C", "C", "C", "C", "C", "C", "C", "C", "C", "C", "C", "C", "C", "C", "C", "C", "Rh", "Rh", "Ga", "Ga", "Rh", "Ga", "Ga", "Ga", "Rh", "Rh", "Rh", "Ga", "Rh", "Ga", "Rh", "Ga", "Rh", "Ga", "Rh", "Ga", "Rh", "Ga", "Rh", "Ga", "Rh", "Ga", "Rh", "Ga"], "cartesian_positions_angstrom": [[1.033, 3.446, -10.789], [2.735, 1.043, -10.787], [3.522, 3.379, -10.582], [0.246, 1.111, -10.575], [1.884, 5.804, -10.568], [4.4, 5.804, -10.58], [0.093, 3.875, -8.538], [3.671, 0.577, -8.537], [2.579, 4.435, -8.472], [1.185, 0.033, -8.474], [1.246, 1.79, -6.952], [2.501, 2.665, -6.953], [-0.009, 2.639, -6.947], [3.758, 1.82, -6.942], [3.737, 5.396, -6.917], [0.026, 6.182, -6.922], [2.48, 6.232, -6.85], [1.283, 5.346, -6.846], [3.761, 4.445, -5.677], [-0.011, 3.559, -5.68], [3.766, 0.896, -5.677], [1.255, 0.899, -5.675], [-0.003, 0.012, -5.681], [2.509, 3.555, -5.675], [2.505, 0.038, -5.649], [1.255, 4.415, -5.647], [-0.006, 2.672, -4.409], [1.254, 1.787, -4.411], [3.77, 5.344, -4.41], [-0.006, 6.234, -4.413], [3.775, 1.781, -4.407], [2.518, 2.667, -4.41], [1.251, 5.342, -4.398], [2.51, 6.232, -4.401], [0.0, 0.0, -3.147], [3.777, 4.451, -3.147], [0.0, 3.561, -3.147], [3.777, 0.89, -3.147], [2.518, 0.0, -3.147], [1.259, 4.451, -3.147], [2.518, 3.561, -3.147], [1.259, 0.89, -3.147], [1.259, 1.78, -1.888], [0.0, 6.231, -1.888], [1.259, 5.341, -1.888], [0.0, 2.67, -1.888], [3.777, 1.78, -1.888], [2.518, 6.231, -1.888], [3.777, 5.341, -1.888], [2.518, 2.67, -1.888], [2.518, 3.561, -0.629], [1.259, 0.89, -0.629], [2.518, 0.0, -0.629], [1.259, 4.451, -0.629], [0.0, 3.561, -0.629], [3.777, 0.89, -0.629], [0.0, 0.0, -0.629], [3.777, 4.451, -0.629], [3.777, 5.341, 0.629], [2.518, 2.67, 0.629], [3.777, 1.78, 0.629], [2.518, 6.231, 0.629], [1.259, 5.341, 0.629], [0.0, 2.67, 0.629], [1.259, 1.78, 0.629], [0.0, 6.231, 0.629], [0.0, 0.0, 1.888], [3.777, 4.451, 1.888], [0.0, 3.561, 1.888], [3.777, 0.89, 1.888], [2.518, 0.0, 1.888], [1.259, 4.451, 1.888], [2.518, 3.561, 1.888], [1.259, 0.89, 1.888], [1.259, 1.78, 3.147], [0.0, 6.231, 3.147], [1.259, 5.341, 3.147], [0.0, 2.67, 3.147], [3.777, 1.78, 3.147], [2.518, 6.231, 3.147], [3.777, 5.341, 3.147], [2.518, 2.67, 3.147], [3.777, 4.455, 4.403], [2.518, 3.558, 4.405], [1.256, 0.896, 4.412], [2.512, 0.005, 4.408], [0.004, 0.004, 4.406], [1.256, 4.452, 4.41], [5.033, 3.558, 4.413], [3.777, 0.888, 4.413], [3.766, 5.378, 5.655], [2.521, 2.642, 5.667], [2.513, 6.24, 5.675], [1.259, 1.778, 5.682], [5.024, 6.247, 5.682], [5.029, 2.667, 5.687], [1.252, 5.353, 5.684], [3.774, 1.774, 5.681], [2.542, 3.573, 6.862], [3.743, 4.454, 6.858], [4.996, 3.616, 6.927], [1.283, 4.405, 6.929], [1.261, 0.854, 6.945], [-0.014, 0.046, 6.948], [2.51, 0.002, 6.957], [3.759, 0.882, 6.961], [3.84, 2.653, 8.48], [2.453, 5.372, 8.481], [1.358, 2.077, 8.546], [4.94, 5.928, 8.547], [0.628, 4.016, 10.582], [3.144, 4.015, 10.577], [4.783, 1.59, 10.589], [1.509, 6.441, 10.589], [3.998, 6.374, 10.795], [2.294, 1.657, 10.797], [3.999, 2.84, 12.867], [1.454, 2.844, 12.826], [0.626, 0.453, 12.873], [3.143, 0.452, 12.876], [2.284, 5.184, 12.869], [4.829, 5.182, 12.823], [2.3, 1.636, 15.025], [4.818, 1.637, 15.026], [3.98, 6.383, 15.011], [1.46, 6.383, 15.029], [0.62, 4.011, 15.04], [3.14, 4.013, 15.022], [0.601, 0.433, 17.184], [3.145, 0.431, 17.226], [2.316, 5.211, 17.18], [4.806, 5.213, 17.227], [3.973, 2.82, 17.178], [1.457, 2.822, 17.175]]}, "structure_relaxed_in_r2scan": {"lattice_angstrom": [[5.035, 0.0, 0.0], [0.0, 7.121, 0.0], [-0.422, 0.592, 30.056]], "species": ["Rh", "Rh", "Ga", "Ga", "Ga", "Rh", "Ga", "Ga", "Rh", "Rh", "C", "C", "C", "C", "C", "C", "C", "C", "C", "C", "C", "C", "C", "C", "C", "C", "C", "C", "C", "C", "C", "C", "C", "C", "C", "C", "C", "C", "C", "C", "C", "C", "C", "C", "C", "C", "C", "C", "C", "C", "C", "C", "C", "C", "C", "C", "C", "C", "C", "C", "C", "C", "C", "C", "C", "C", "C", "C", "C", "C", "C", "C", "C", "C", "C", "C", "C", "C", "C", "C", "C", "C", "C", "C", "C", "C", "C", "C", "C", "C", "C", "C", "C", "C", "C", "C", "C", "C", "C", "C", "C", "C", "C", "C", "C", "C", "Rh", "Rh", "Ga", "Ga", "Rh", "Ga", "Ga", "Ga", "Rh", "Rh", "Rh", "Ga", "Rh", "Ga", "Rh", "Ga", "Rh", "Ga", "Rh", "Ga", "Rh", "Ga", "Rh", "Ga", "Rh", "Ga", "Rh", "Ga"], "cartesian_positions_angstrom": [[1.034, 3.43, -10.801], [2.749, 1.023, -10.803], [3.533, 3.353, -10.57], [0.251, 1.1, -10.569], [1.892, 5.787, -10.555], [4.41, 5.789, -10.567], [0.155, 3.847, -8.511], [3.627, 0.602, -8.511], [2.656, 4.424, -8.488], [1.127, 0.023, -8.487], [1.261, 1.789, -6.959], [2.524, 2.659, -6.96], [0.012, 2.624, -6.928], [3.774, 1.826, -6.929], [3.746, 5.38, -6.907], [0.035, 6.191, -6.904], [2.496, 6.219, -6.838], [1.285, 5.352, -6.837], [3.776, 4.434, -5.674], [0.005, 3.545, -5.674], [3.777, 0.904, -5.676], [1.262, 0.902, -5.675], [0.005, 0.012, -5.669], [2.52, 3.543, -5.674], [2.514, 0.043, -5.658], [1.269, 4.402, -5.66], [-0.0, 2.669, -4.403], [1.258, 1.786, -4.407], [3.783, 5.336, -4.41], [0.001, 6.229, -4.406], [3.782, 1.779, -4.405], [2.524, 2.662, -4.404], [1.26, 5.339, -4.412], [2.524, 6.227, -4.408], [0.0, 0.0, -3.147], [3.777, 4.451, -3.147], [0.0, 3.561, -3.147], [3.777, 0.89, -3.147], [2.518, 0.0, -3.147], [1.259, 4.451, -3.147], [2.518, 3.561, -3.147], [1.259, 0.89, -3.147], [1.259, 1.78, -1.888], [0.0, 6.231, -1.888], [1.259, 5.341, -1.888], [0.0, 2.67, -1.888], [3.777, 1.78, -1.888], [2.518, 6.231, -1.888], [3.777, 5.341, -1.888], [2.518, 2.67, -1.888], [2.518, 3.561, -0.629], [1.259, 0.89, -0.629], [2.518, 0.0, -0.629], [1.259, 4.451, -0.629], [0.0, 3.561, -0.629], [3.777, 0.89, -0.629], [0.0, 0.0, -0.629], [3.777, 4.451, -0.629], [3.777, 5.341, 0.629], [2.518, 2.67, 0.629], [3.777, 1.78, 0.629], [2.518, 6.231, 0.629], [1.259, 5.341, 0.629], [0.0, 2.67, 0.629], [1.259, 1.78, 0.629], [0.0, 6.231, 0.629], [0.0, 0.0, 1.888], [3.777, 4.451, 1.888], [0.0, 3.561, 1.888], [3.777, 0.89, 1.888], [2.518, 0.0, 1.888], [1.259, 4.451, 1.888], [2.518, 3.561, 1.888], [1.259, 0.89, 1.888], [1.259, 1.78, 3.147], [0.0, 6.231, 3.147], [1.259, 5.341, 3.147], [0.0, 2.67, 3.147], [3.777, 1.78, 3.147], [2.518, 6.231, 3.147], [3.777, 5.341, 3.147], [2.518, 2.67, 3.147], [3.779, 4.454, 4.411], [2.518, 3.564, 4.406], [1.261, 0.896, 4.407], [2.519, 0.012, 4.403], [0.005, 0.008, 4.401], [1.259, 4.456, 4.413], [5.039, 3.564, 4.408], [3.782, 0.89, 4.412], [3.774, 5.393, 5.659], [2.529, 2.629, 5.657], [2.522, 6.252, 5.672], [1.265, 1.772, 5.678], [5.037, 6.251, 5.671], [5.037, 2.663, 5.673], [1.266, 5.362, 5.674], [3.781, 1.773, 5.68], [2.545, 3.572, 6.838], [3.756, 4.44, 6.835], [5.009, 3.604, 6.908], [1.298, 4.415, 6.906], [1.269, 0.845, 6.928], [-0.003, 0.046, 6.928], [2.519, 0.011, 6.959], [3.784, 0.88, 6.96], [3.914, 2.649, 8.488], [2.386, 5.37, 8.489], [1.415, 2.067, 8.512], [4.887, 5.945, 8.511], [0.631, 4.008, 10.568], [3.149, 4.009, 10.556], [4.79, 1.575, 10.572], [1.509, 6.444, 10.57], [4.008, 6.366, 10.802], [2.292, 1.653, 10.805], [4.012, 2.839, 12.871], [1.461, 2.84, 12.818], [0.635, 0.449, 12.894], [3.15, 0.446, 12.873], [2.283, 5.175, 12.865], [4.835, 5.177, 12.812], [2.309, 1.634, 15.029], [4.827, 1.634, 15.029], [3.984, 6.375, 15.014], [1.468, 6.378, 15.036], [0.634, 4.014, 15.044], [3.15, 4.01, 15.022], [0.607, 0.428, 17.187], [3.158, 0.427, 17.24], [2.336, 5.214, 17.192], [4.819, 5.211, 17.245], [3.984, 2.818, 17.164], [1.468, 2.822, 17.184]]}}, {"contact_face": "(100)", "contact_strains_percent": [2.7, -3.2], "area_angstrom2": 53.8, "formula": "C144Ga24Rh30", "electron_barrier_eV": 4.17, "hole_barrier_eV": 1.12, "interface_energy_J_per_m2": 4.33, "k_mesh": [4, 4, 1], "largest_force_eV_per_angstrom": 0.21, "relaxation_settled": true, "thickest_mixed_layer_angstrom": 0.0, "contact_atoms": 54, "contact_atoms_over_3.6_angstrom_from_the_semiconductors": 30, "structure_from_the_learned_potential": {"lattice_angstrom": [[5.035, 3.561, 0.0], [-5.035, 7.121, 0.0], [3.791, 0.002, 29.49]], "species": ["Rh", "Rh", "Rh", "Rh", "Rh", "Rh", "Ga", "Ga", "Ga", "Ga", "Ga", "Ga", "Rh", "Rh", "Rh", "Rh", "Rh", "Rh", "C", "C", "C", "C", "C", "C", "C", "C", "C", "C", "C", "C", "C", "C", "C", "C", "C", "C", "C", "C", "C", "C", "C", "C", "C", "C", "C", "C", "C", "C", "C", "C", "C", "C", "C", "C", "C", "C", "C", "C", "C", "C", "C", "C", "C", "C", "C", "C", "C", "C", "C", "C", "C", "C", "C", "C", "C", "C", "C", "C", "C", "C", "C", "C", "C", "C", "C", "C", "C", "C", "C", "C", "C", "C", "C", "C", "C", "C", "C", "C", "C", "C", "C", "C", "C", "C", "C", "C", "C", "C", "C", "C", "C", "C", "C", "C", "C", "C", "C", "C", "C", "C", "C", "C", "C", "C", "C", "C", "C", "C", "C", "C", "C", "C", "C", "C", "C", "C", "C", "C", "C", "C", "C", "C", "C", "C", "C", "C", "C", "C", "C", "C", "C", "C", "C", "C", "C", "C", "C", "C", "C", "C", "C", "C", "Rh", "Rh", "Rh", "Rh", "Rh", "Rh", "Ga", "Ga", "Ga", "Ga", "Ga", "Ga", "Rh", "Rh", "Rh", "Rh", "Rh", "Rh", "Ga", "Ga", "Ga", "Ga", "Ga", "Ga", "Rh", "Rh", "Rh", "Rh", "Rh", "Rh", "Ga", "Ga", "Ga", "Ga", "Ga", "Ga"], "cartesian_positions_angstrom": [[1.052, 5.203, -11.814], [2.715, 2.817, -11.816], [-3.154, 5.79, -11.746], [-0.635, 7.57, -11.74], [0.204, 1.042, -11.71], [-1.475, 3.417, -11.71], [-1.034, 5.527, -10.208], [-0.236, 9.616, -10.204], [3.209, 4.932, -10.188], [0.556, 3.094, -10.189], [-2.757, 7.868, -10.157], [1.484, 7.281, -10.156], [2.665, 2.853, -8.948], [1.094, 5.178, -8.942], [-3.146, 5.793, -8.851], [-0.643, 7.576, -8.594], [0.007, 0.736, -8.373], [-1.276, 3.719, -8.374], [2.51, 2.574, -6.927], [1.263, 5.438, -6.925], [-1.23, 8.92, -6.927], [-0.035, 6.208, -6.93], [1.199, 1.825, -6.895], [2.572, 6.188, -6.893], [-1.259, 5.307, -6.877], [-0.005, 9.821, -6.874], [-3.788, 5.434, -6.852], [-2.518, 6.126, -6.848], [-1.222, 1.787, -6.833], [-0.047, 2.66, -6.834], [2.514, 3.561, -5.704], [1.26, 4.452, -5.705], [-2.514, 7.154, -5.7], [1.247, 7.973, -5.701], [-0.017, 7.121, -5.688], [-1.249, 8.008, -5.685], [-3.793, 8.012, -5.668], [-2.505, 3.564, -5.668], [3.777, 4.422, -5.647], [-0.001, 3.592, -5.65], [-1.254, 4.441, -5.632], [-0.004, 0.012, -5.632], [2.517, 2.667, -4.415], [1.257, 5.344, -4.416], [-2.522, 6.232, -4.415], [-3.78, 5.337, -4.419], [-0.005, 6.228, -4.41], [-1.255, 8.902, -4.411], [1.262, 1.786, -4.404], [2.512, 6.225, -4.405], [-1.263, 1.784, -4.398], [0.004, 2.67, -4.399], [0.003, 9.789, -4.4], [-1.266, 5.345, -4.398], [-2.518, 7.121, -3.147], [1.259, 8.011, -3.147], [2.518, 3.561, -3.147], [-3.777, 8.011, -3.147], [0.0, 3.561, -3.147], [3.777, 4.451, -3.147], [0.0, 7.121, -3.147], [-1.259, 4.451, -3.147], [0.0, 0.0, -3.147], [-1.259, 8.011, -3.147], [-2.518, 3.561, -3.147], [1.259, 4.451, -3.147], [-1.259, 8.902, -1.888], [-2.518, 6.231, -1.888], [3.777, 5.341, -1.888], [2.518, 2.67, -1.888], [1.259, 5.341, -1.888], [0.0, 2.67, -1.888], [-3.777, 5.341, -1.888], [0.0, 6.231, -1.888], [1.259, 1.78, -1.888], [0.0, 9.792, -1.888], [-1.259, 5.341, -1.888], [2.518, 6.231, -1.888], [0.0, 0.0, -0.629], [-1.259, 8.011, -0.629], [0.0, 3.561, -0.629], [3.777, 4.451, -0.629], [-2.518, 3.561, -0.629], [1.259, 4.451, -0.629], [-2.518, 7.121, -0.629], [1.259, 8.011, -0.629], [2.518, 3.561, -0.629], [1.259, 0.89, -0.629], [0.0, 7.121, -0.629], [-1.259, 4.451, -0.629], [1.259, 1.78, 0.629], [0.0, 9.792, 0.629], [1.259, 5.341, 0.629], [0.0, 2.67, 0.629], [-1.259, 5.341, 0.629], [2.518, 6.231, 0.629], [-1.259, 8.902, 0.629], [-2.518, 6.231, 0.629], [-1.259, 1.78, 0.629], [2.518, 2.67, 0.629], [-3.777, 5.341, 0.629], [0.0, 6.231, 0.629], [2.518, 3.561, 1.888], [1.259, 0.89, 1.888], [-2.518, 3.561, 1.888], [1.259, 4.451, 1.888], [0.0, 7.121, 1.888], [-1.259, 4.451, 1.888], [0.0, 0.0, 1.888], [-1.259, 8.011, 1.888], [0.0, 3.561, 1.888], [3.777, 4.451, 1.888], [-2.518, 7.121, 1.888], [1.259, 8.011, 1.888], [-1.259, 1.78, 3.147], [2.518, 2.67, 3.147], [-1.259, 5.341, 3.147], [2.518, 6.231, 3.147], [-3.777, 5.341, 3.147], [0.0, 6.231, 3.147], [1.259, 1.78, 3.147], [0.0, 9.792, 3.147], [1.259, 5.341, 3.147], [0.0, 2.67, 3.147], [-1.259, 8.902, 3.147], [-2.518, 6.231, 3.147], [-0.005, 3.575, 4.386], [-3.766, 8.01, 4.395], [1.263, 8.013, 4.401], [5.043, 3.561, 4.396], [-2.511, 7.122, 4.41], [3.786, 4.446, 4.406], [0.005, 7.123, 4.411], [-1.26, 4.461, 4.417], [2.517, 7.12, 4.413], [1.257, 4.451, 4.408], [2.523, 3.569, 4.42], [-1.258, 8.014, 4.422], [0.01, 2.672, 5.621], [1.265, 8.918, 5.633], [1.257, 1.814, 5.645], [0.004, 9.761, 5.65], [-1.239, 1.79, 5.666], [-2.523, 6.236, 5.68], [0.019, 6.234, 5.691], [1.255, 5.34, 5.69], [-1.246, 5.372, 5.713], [2.514, 6.208, 5.708], [-1.266, 8.904, 5.717], [2.514, 2.679, 5.714], [1.225, 0.892, 6.838], [-4.98, 7.131, 6.836], [-1.247, 4.351, 6.864], [-2.52, 3.668, 6.86], [0.012, 3.534, 6.874], [1.267, 8.056, 6.88], [-2.57, 7.171, 6.905], [3.847, 4.412, 6.894], [0.043, 7.153, 6.934], [1.241, 4.429, 6.937], [2.538, 3.66, 6.94], [-1.26, 7.916, 6.94], [-0.002, 1.945, 8.375], [-3.759, 6.079, 8.385], [0.636, 5.787, 8.601], [-1.88, 4.01, 8.864], [2.366, 3.39, 8.959], [-1.096, 8.19, 8.96], [2.756, 5.496, 10.163], [-1.485, 6.085, 10.164], [1.824, 1.308, 10.196], [-0.554, 10.271, 10.199], [1.035, 7.833, 10.214], [0.237, 3.745, 10.216], [-0.205, 1.637, 11.719], [-3.559, 6.383, 11.719], [0.636, 5.79, 11.75], [-1.882, 4.01, 11.755], [-1.05, 8.158, 11.822], [2.321, 3.423, 11.823], [-1.459, 6.085, 13.24], [0.219, 3.716, 13.241], [1.894, 1.343, 13.244], [1.052, 7.866, 13.24], [2.731, 5.497, 13.24], [4.412, 3.119, 13.244], [-1.882, 4.011, 14.742], [-0.203, 1.639, 14.713], [-3.56, 6.383, 14.712], [0.636, 5.791, 14.758], [2.314, 3.42, 14.786], [-1.042, 8.164, 14.785], [-1.464, 6.088, 16.258], [0.215, 3.718, 16.26], [1.896, 1.34, 16.254], [1.059, 7.867, 16.259], [2.738, 5.497, 16.259], [4.413, 3.124, 16.254]]}, "structure_relaxed_in_r2scan": {"lattice_angstrom": [[5.035, 3.561, 0.0], [-5.035, 7.121, 0.0], [3.785, -0.006, 29.424]], "species": ["Rh", "Rh", "Rh", "Rh", "Rh", "Rh", "Ga", "Ga", "Ga", "Ga", "Ga", "Ga", "Rh", "Rh", "Rh", "Rh", "Rh", "Rh", "C", "C", "C", "C", "C", "C", "C", "C", "C", "C", "C", "C", "C", "C", "C", "C", "C", "C", "C", "C", "C", "C", "C", "C", "C", "C", "C", "C", "C", "C", "C", "C", "C", "C", "C", "C", "C", "C", "C", "C", "C", "C", "C", "C", "C", "C", "C", "C", "C", "C", "C", "C", "C", "C", "C", "C", "C", "C", "C", "C", "C", "C", "C", "C", "C", "C", "C", "C", "C", "C", "C", "C", "C", "C", "C", "C", "C", "C", "C", "C", "C", "C", "C", "C", "C", "C", "C", "C", "C", "C", "C", "C", "C", "C", "C", "C", "C", "C", "C", "C", "C", "C", "C", "C", "C", "C", "C", "C", "C", "C", "C", "C", "C", "C", "C", "C", "C", "C", "C", "C", "C", "C", "C", "C", "C", "C", "C", "C", "C", "C", "C", "C", "C", "C", "C", "C", "C", "C", "C", "C", "C", "C", "C", "C", "Rh", "Rh", "Rh", "Rh", "Rh", "Rh", "Ga", "Ga", "Ga", "Ga", "Ga", "Ga", "Rh", "Rh", "Rh", "Rh", "Rh", "Rh", "Ga", "Ga", "Ga", "Ga", "Ga", "Ga", "Rh", "Rh", "Rh", "Rh", "Rh", "Rh", "Ga", "Ga", "Ga", "Ga", "Ga", "Ga"], "cartesian_positions_angstrom": [[1.044, 5.21, -11.803], [2.72, 2.813, -11.804], [-3.154, 5.792, -11.722], [-0.636, 7.571, -11.727], [0.218, 1.046, -11.632], [-1.488, 3.416, -11.633], [-1.03, 5.542, -10.157], [-0.242, 9.601, -10.157], [3.185, 4.918, -10.161], [0.581, 3.107, -10.164], [-2.741, 7.863, -10.109], [1.47, 7.281, -10.11], [2.653, 2.843, -8.893], [1.11, 5.182, -8.89], [-3.153, 5.79, -8.803], [-0.638, 7.575, -8.64], [0.006, 0.805, -8.44], [-1.274, 3.654, -8.441], [2.513, 2.587, -6.886], [1.26, 5.428, -6.885], [-1.229, 8.936, -6.907], [-0.034, 6.199, -6.91], [1.207, 1.832, -6.879], [2.566, 6.183, -6.877], [-1.261, 5.302, -6.862], [0.0, 9.831, -6.86], [-3.786, 5.438, -6.832], [-2.511, 6.134, -6.831], [-1.221, 1.798, -6.807], [-0.043, 2.653, -6.809], [2.504, 3.56, -5.692], [1.257, 4.453, -5.696], [-2.514, 7.159, -5.704], [1.241, 7.977, -5.704], [-0.019, 7.122, -5.684], [-1.25, 8.01, -5.682], [-3.795, 8.008, -5.672], [-2.514, 3.566, -5.67], [3.769, 4.412, -5.649], [-0.007, 3.6, -5.651], [-1.262, 4.44, -5.635], [-0.011, 0.012, -5.634], [2.514, 2.665, -4.409], [1.256, 5.346, -4.411], [-2.522, 6.234, -4.416], [-3.78, 5.339, -4.413], [-0.006, 6.232, -4.409], [-1.26, 8.9, -4.409], [1.259, 1.783, -4.403], [2.511, 6.228, -4.402], [-1.266, 1.782, -4.399], [0.002, 2.671, -4.401], [-0.001, 9.785, -4.398], [-1.265, 5.347, -4.398], [-2.518, 7.121, -3.147], [1.259, 8.011, -3.147], [2.518, 3.561, -3.147], [-3.777, 8.011, -3.147], [0.0, 3.561, -3.147], [3.777, 4.451, -3.147], [0.0, 7.121, -3.147], [-1.259, 4.451, -3.147], [0.0, 0.0, -3.147], [-1.259, 8.011, -3.147], [-2.518, 3.561, -3.147], [1.259, 4.451, -3.147], [-1.259, 8.902, -1.888], [-2.518, 6.231, -1.888], [3.777, 5.341, -1.888], [2.518, 2.67, -1.888], [1.259, 5.341, -1.888], [0.0, 2.67, -1.888], [-3.777, 5.341, -1.888], [0.0, 6.231, -1.888], [1.259, 1.78, -1.888], [0.0, 9.792, -1.888], [-1.259, 5.341, -1.888], [2.518, 6.231, -1.888], [0.0, 0.0, -0.629], [-1.259, 8.011, -0.629], [0.0, 3.561, -0.629], [3.777, 4.451, -0.629], [-2.518, 3.561, -0.629], [1.259, 4.451, -0.629], [-2.518, 7.121, -0.629], [1.259, 8.011, -0.629], [2.518, 3.561, -0.629], [1.259, 0.89, -0.629], [0.0, 7.121, -0.629], [-1.259, 4.451, -0.629], [1.259, 1.78, 0.629], [0.0, 9.792, 0.629], [1.259, 5.341, 0.629], [0.0, 2.67, 0.629], [-1.259, 5.341, 0.629], [2.518, 6.231, 0.629], [-1.259, 8.902, 0.629], [-2.518, 6.231, 0.629], [-1.259, 1.78, 0.629], [2.518, 2.67, 0.629], [-3.777, 5.341, 0.629], [0.0, 6.231, 0.629], [2.518, 3.561, 1.888], [1.259, 0.89, 1.888], [-2.518, 3.561, 1.888], [1.259, 4.451, 1.888], [0.0, 7.121, 1.888], [-1.259, 4.451, 1.888], [0.0, 0.0, 1.888], [-1.259, 8.011, 1.888], [0.0, 3.561, 1.888], [3.777, 4.451, 1.888], [-2.518, 7.121, 1.888], [1.259, 8.011, 1.888], [-1.259, 1.78, 3.147], [2.518, 2.67, 3.147], [-1.259, 5.341, 3.147], [2.518, 6.231, 3.147], [-3.777, 5.341, 3.147], [0.0, 6.231, 3.147], [1.259, 1.78, 3.147], [0.0, 9.792, 3.147], [1.259, 5.341, 3.147], [0.0, 2.67, 3.147], [-1.259, 8.902, 3.147], [-2.518, 6.231, 3.147], [-0.006, 3.566, 4.395], [-3.775, 8.007, 4.396], [1.257, 8.004, 4.396], [5.03, 3.559, 4.4], [-2.515, 7.123, 4.406], [3.772, 4.446, 4.404], [0.001, 7.12, 4.407], [-1.261, 4.45, 4.411], [2.515, 7.121, 4.413], [1.253, 4.446, 4.404], [2.516, 3.564, 4.412], [-1.259, 8.006, 4.412], [0.002, 2.658, 5.63], [1.258, 8.91, 5.633], [1.258, 1.819, 5.643], [0.002, 9.749, 5.647], [-1.252, 1.788, 5.67], [-2.525, 6.223, 5.672], [0.014, 6.226, 5.678], [1.244, 5.338, 5.677], [-1.246, 5.372, 5.701], [2.501, 6.197, 5.701], [-1.265, 8.901, 5.696], [2.523, 2.671, 5.696], [1.221, 0.87, 6.802], [-4.994, 7.137, 6.804], [-1.25, 4.353, 6.83], [-2.523, 3.656, 6.83], [-0.001, 3.52, 6.857], [1.262, 8.047, 6.858], [-2.565, 7.167, 6.878], [3.826, 4.4, 6.874], [0.033, 7.151, 6.904], [1.228, 4.416, 6.904], [2.521, 3.644, 6.885], [-1.261, 7.922, 6.883], [-0.008, 1.868, 8.436], [-3.766, 6.139, 8.436], [0.631, 5.784, 8.637], [-1.886, 4.005, 8.801], [2.377, 3.394, 8.889], [-1.116, 8.176, 8.888], [2.737, 5.494, 10.106], [-1.474, 6.076, 10.107], [1.847, 1.318, 10.16], [-0.585, 10.251, 10.16], [1.025, 7.814, 10.154], [0.238, 3.755, 10.154], [-0.222, 1.629, 11.629], [-3.551, 6.38, 11.629], [0.632, 5.785, 11.724], [-1.886, 4.005, 11.719], [-1.048, 8.148, 11.801], [2.312, 3.423, 11.801], [-1.469, 6.075, 13.193], [0.209, 3.703, 13.193], [1.884, 1.333, 13.189], [1.054, 7.867, 13.193], [2.732, 5.495, 13.193], [4.415, 3.116, 13.19], [-1.886, 4.005, 14.713], [-0.202, 1.635, 14.648], [-3.57, 6.375, 14.647], [0.632, 5.785, 14.707], [2.315, 3.415, 14.772], [-1.052, 8.155, 14.773], [-1.463, 6.087, 16.227], [0.215, 3.715, 16.228], [1.897, 1.336, 16.231], [1.049, 7.855, 16.228], [2.727, 5.484, 16.227], [4.402, 3.114, 16.231]]}}, {"contact_face": "(100)", "contact_strains_percent": [4.3, -4.7], "area_angstrom2": 44.8, "formula": "C130Ga20Rh23", "electron_barrier_eV": 4.29, "hole_barrier_eV": 1.0, "interface_energy_J_per_m2": 4.34, "k_mesh": [6, 4, 1], "largest_force_eV_per_angstrom": 0.297, "relaxation_settled": true, "thickest_mixed_layer_angstrom": 0.0, "contact_atoms": 43, "contact_atoms_over_3.6_angstrom_from_the_semiconductors": 25, "structure_from_the_learned_potential": {"lattice_angstrom": [[2.518, 3.561, 0.0], [-7.553, 7.121, 0.0], [4.023, -1.428, 30.19]], "species": ["Rh", "Rh", "Rh", "Rh", "Rh", "Ga", "Ga", "Ga", "Ga", "Ga", "Rh", "Rh", "Rh", "Rh", "C", "C", "C", "C", "C", "C", "C", "C", "C", "C", "C", "C", "C", "C", "C", "C", "C", "C", "C", "C", "C", "C", "C", "C", "C", "C", "C", "C", "C", "C", "C", "C", "C", "C", "C", "C", "C", "C", "C", "C", "C", "C", "C", "C", "C", "C", "C", "C", "C", "C", "C", "C", "C", "C", "C", "C", "C", "C", "C", "C", "C", "C", "C", "C", "C", "C", "C", "C", "C", "C", "C", "C", "C", "C", "C", "C", "C", "C", "C", "C", "C", "C", "C", "C", "C", "C", "C", "C", "C", "C", "C", "C", "C", "C", "C", "C", "C", "C", "C", "C", "C", "C", "C", "C", "C", "C", "C", "C", "C", "C", "C", "C", "C", "C", "C", "C", "C", "C", "C", "C", "C", "C", "C", "C", "C", "C", "C", "C", "C", "C", "Rh", "Rh", "Rh", "Rh", "Ga", "Ga", "Ga", "Ga", "Ga", "Rh", "Rh", "Rh", "Rh", "Rh", "Ga", "Ga", "Ga", "Ga", "Ga", "Rh", "Rh", "Rh", "Rh", "Rh", "Ga", "Ga", "Ga", "Ga", "Ga"], "cartesian_positions_angstrom": [[1.895, 4.007, -12.761], [-4.605, 5.462, -12.737], [-1.663, 6.124, -12.753], [-1.17, 3.236, -12.732], [-5.102, 8.342, -12.734], [-6.337, 6.766, -11.21], [0.058, 4.818, -11.213], [-3.32, 7.36, -11.158], [-2.952, 4.223, -11.156], [0.636, 2.228, -11.097], [-4.555, 5.698, -9.768], [-1.727, 5.89, -9.77], [-4.897, 8.78, -9.706], [-1.386, 2.799, -9.705], [-5.029, 10.678, -8.297], [1.251, 4.459, -8.291], [-6.246, 7.9, -8.198], [-0.046, 3.671, -8.198], [-1.293, 4.504, -8.133], [-4.999, 7.066, -8.127], [-3.804, 4.436, -8.126], [-2.487, 7.139, -8.125], [-3.779, 7.921, -8.112], [-2.514, 3.647, -8.112], [1.269, 1.78, -6.989], [0.006, 2.673, -6.988], [-5.035, 9.791, -6.977], [-1.25, 1.793, -6.977], [-3.782, 8.89, -6.923], [-2.515, 2.676, -6.922], [-1.262, 5.384, -6.893], [-2.518, 6.23, -6.887], [-5.037, 6.188, -6.889], [-3.775, 5.349, -6.89], [2.51, 3.561, -5.691], [1.263, 4.457, -5.694], [-6.305, 8.011, -5.687], [0.008, 3.565, -5.688], [-1.25, 4.457, -5.654], [-2.508, 3.566, -5.652], [-5.044, 7.123, -5.657], [-3.784, 8.011, -5.646], [-2.521, 7.128, -5.638], [-3.771, 4.45, -5.643], [1.253, 1.781, -4.418], [0.001, 2.672, -4.421], [-5.041, 9.79, -4.415], [-1.255, 1.78, -4.414], [-2.51, 2.672, -4.403], [-3.781, 8.906, -4.398], [-1.253, 5.345, -4.397], [-5.041, 6.236, -4.401], [-2.521, 6.231, -4.394], [-3.779, 5.342, -4.393], [-5.036, 7.121, -3.147], [-3.777, 8.011, -3.147], [-2.518, 3.561, -3.147], [-1.259, 4.451, -3.147], [-2.518, 7.121, -3.147], [-3.777, 4.451, -3.147], [-5.036, 10.682, -3.147], [-6.294, 8.011, -3.147], [0.0, 3.561, -3.147], [1.259, 4.451, -3.147], [-3.777, 8.902, -1.888], [-5.036, 6.231, -1.888], [-1.259, 5.341, -1.888], [-2.518, 2.67, -1.888], [-3.777, 5.341, -1.888], [-2.518, 6.231, -1.888], [1.259, 1.78, -1.888], [-5.036, 9.792, -1.888], [-1.259, 1.78, -1.888], [0.0, 2.67, -1.888], [-5.036, 7.121, -0.629], [-3.777, 8.011, -0.629], [-2.518, 3.561, -0.629], [-1.259, 4.451, -0.629], [-2.518, 7.121, -0.629], [-3.777, 4.451, -0.629], [-7.553, 7.121, -0.629], [-6.294, 8.011, -0.629], [0.0, 3.561, -0.629], [1.259, 4.451, -0.629], [-3.777, 8.902, 0.629], [-5.036, 6.231, 0.629], [-1.259, 5.341, 0.629], [-2.518, 2.67, 0.629], [-3.777, 5.341, 0.629], [-2.518, 6.231, 0.629], [1.259, 1.78, 0.629], [-5.036, 9.792, 0.629], [-1.259, 1.78, 0.629], [0.0, 2.67, 0.629], [-5.036, 7.121, 1.888], [-3.777, 8.011, 1.888], [-2.518, 3.561, 1.888], [-1.259, 4.451, 1.888], [-2.518, 7.121, 1.888], [-3.777, 4.451, 1.888], [-5.036, 10.682, 1.888], [-6.294, 8.011, 1.888], [0.0, 3.561, 1.888], [1.259, 4.451, 1.888], [-3.777, 8.902, 3.147], [-5.036, 6.231, 3.147], [-1.259, 5.341, 3.147], [-2.518, 2.67, 3.147], [-3.777, 5.341, 3.147], [-2.518, 6.231, 3.147], [-6.294, 8.902, 3.147], [-5.036, 9.792, 3.147], [-1.259, 1.78, 3.147], [0.0, 2.67, 3.147], [-5.038, 7.128, 4.387], [-3.772, 8.009, 4.39], [-6.302, 8.01, 4.393], [-3.769, 4.453, 4.4], [-2.51, 7.124, 4.393], [2.512, 3.56, 4.397], [-2.512, 3.558, 4.421], [1.254, 4.452, 4.421], [-1.255, 4.452, 4.43], [-0.003, 3.561, 4.429], [-5.037, 6.23, 5.634], [-3.78, 5.388, 5.634], [-3.772, 8.908, 5.636], [-5.03, 9.75, 5.632], [-2.515, 6.239, 5.663], [-6.296, 8.901, 5.658], [-0.005, 2.664, 5.711], [-1.25, 5.358, 5.705], [-2.51, 2.673, 5.725], [-1.254, 1.776, 5.725], [-2.507, 7.211, 6.85], [-6.299, 7.931, 6.849], [-3.8, 7.997, 6.874], [-4.998, 10.634, 6.865], [-5.004, 7.145, 6.868], [-3.802, 4.503, 6.867], [-2.554, 3.672, 6.935], [1.306, 4.343, 6.938], [0.009, 3.556, 7.028], [-1.258, 4.464, 7.024], [0.144, 1.668, 8.441], [-1.388, 6.352, 8.442], [-4.553, 9.275, 8.516], [-4.248, 5.867, 8.51], [-1.882, 2.23, 9.84], [-5.831, 7.37, 9.892], [-2.965, 7.772, 9.893], [-2.462, 4.816, 9.954], [1.212, 3.2, 9.959], [-0.068, 1.221, 11.467], [-1.178, 6.797, 11.474], [-4.61, 9.018, 11.492], [-4.19, 6.117, 11.476], [-0.624, 4.01, 11.504], [-5.899, 7.229, 12.954], [-2.903, 7.902, 12.96], [-2.415, 5.052, 12.959], [-1.881, 2.232, 12.945], [1.17, 2.968, 12.959], [-4.655, 8.987, 14.48], [-4.157, 6.136, 14.453], [-1.128, 6.856, 14.466], [-0.617, 4.014, 14.478], [-0.117, 1.165, 14.449], [-5.94, 7.186, 15.971], [-2.891, 7.918, 15.985], [-2.358, 5.1, 15.975], [-1.868, 2.25, 15.972], [1.129, 2.926, 15.976]]}, "structure_relaxed_in_r2scan": {"lattice_angstrom": [[2.518, 3.561, 0.0], [-7.553, 7.121, 0.0], [4.019, -1.428, 30.19]], "species": ["Rh", "Rh", "Rh", "Rh", "Rh", "Ga", "Ga", "Ga", "Ga", "Ga", "Rh", "Rh", "Rh", "Rh", "C", "C", "C", "C", "C", "C", "C", "C", "C", "C", "C", "C", "C", "C", "C", "C", "C", "C", "C", "C", "C", "C", "C", "C", "C", "C", "C", "C", "C", "C", "C", "C", "C", "C", "C", "C", "C", "C", "C", "C", "C", "C", "C", "C", "C", "C", "C", "C", "C", "C", "C", "C", "C", "C", "C", "C", "C", "C", "C", "C", "C", "C", "C", "C", "C", "C", "C", "C", "C", "C", "C", "C", "C", "C", "C", "C", "C", "C", "C", "C", "C", "C", "C", "C", "C", "C", "C", "C", "C", "C", "C", "C", "C", "C", "C", "C", "C", "C", "C", "C", "C", "C", "C", "C", "C", "C", "C", "C", "C", "C", "C", "C", "C", "C", "C", "C", "C", "C", "C", "C", "C", "C", "C", "C", "C", "C", "C", "C", "C", "C", "Rh", "Rh", "Rh", "Rh", "Ga", "Ga", "Ga", "Ga", "Ga", "Rh", "Rh", "Rh", "Rh", "Rh", "Ga", "Ga", "Ga", "Ga", "Ga", "Rh", "Rh", "Rh", "Rh", "Rh", "Ga", "Ga", "Ga", "Ga", "Ga"], "cartesian_positions_angstrom": [[1.892, 4.009, -12.724], [-4.632, 5.452, -12.741], [-1.646, 6.133, -12.745], [-1.164, 3.251, -12.736], [-5.121, 8.328, -12.735], [-6.335, 6.764, -11.174], [0.048, 4.809, -11.173], [-3.366, 7.307, -11.177], [-2.915, 4.275, -11.179], [0.635, 2.227, -11.06], [-4.558, 5.56, -9.787], [-1.724, 6.021, -9.785], [-4.908, 8.754, -9.72], [-1.378, 2.818, -9.721], [-5.024, 10.684, -8.283], [1.249, 4.45, -8.282], [-6.234, 7.919, -8.191], [-0.058, 3.654, -8.19], [-1.302, 4.495, -8.129], [-4.991, 7.078, -8.129], [-3.804, 4.43, -8.1], [-2.494, 7.14, -8.099], [-3.775, 7.944, -8.092], [-2.519, 3.629, -8.094], [1.274, 1.782, -6.985], [0.002, 2.67, -6.984], [-5.031, 9.798, -6.971], [-1.253, 1.782, -6.974], [-3.779, 8.904, -6.92], [-2.512, 2.666, -6.924], [-1.265, 5.384, -6.897], [-2.524, 6.227, -6.887], [-5.032, 6.193, -6.896], [-3.773, 5.35, -6.892], [2.515, 3.564, -5.689], [1.266, 4.452, -5.695], [-6.296, 8.011, -5.685], [0.008, 3.561, -5.683], [-1.251, 4.449, -5.662], [-2.507, 3.556, -5.656], [-5.034, 7.128, -5.663], [-3.776, 8.016, -5.651], [-2.515, 7.127, -5.643], [-3.767, 4.447, -5.65], [1.258, 1.779, -4.418], [0.005, 2.668, -4.417], [-5.037, 9.791, -4.415], [-1.254, 1.779, -4.416], [-2.508, 2.67, -4.403], [-3.778, 8.905, -4.401], [-1.249, 5.341, -4.402], [-5.036, 6.234, -4.404], [-2.514, 6.23, -4.396], [-3.774, 5.34, -4.399], [-5.036, 7.121, -3.147], [-3.777, 8.011, -3.147], [-2.518, 3.561, -3.147], [-1.259, 4.451, -3.147], [-2.518, 7.121, -3.147], [-3.777, 4.451, -3.147], [-5.036, 10.682, -3.147], [-6.294, 8.011, -3.147], [0.0, 3.561, -3.147], [1.259, 4.451, -3.147], [-3.777, 8.902, -1.888], [-5.036, 6.231, -1.888], [-1.259, 5.341, -1.888], [-2.518, 2.67, -1.888], [-3.777, 5.341, -1.888], [-2.518, 6.231, -1.888], [1.259, 1.78, -1.888], [-5.036, 9.792, -1.888], [-1.259, 1.78, -1.888], [0.0, 2.67, -1.888], [-5.036, 7.121, -0.629], [-3.777, 8.011, -0.629], [-2.518, 3.561, -0.629], [-1.259, 4.451, -0.629], [-2.518, 7.121, -0.629], [-3.777, 4.451, -0.629], [-7.553, 7.121, -0.629], [-6.294, 8.011, -0.629], [0.0, 3.561, -0.629], [1.259, 4.451, -0.629], [-3.777, 8.902, 0.629], [-5.036, 6.231, 0.629], [-1.259, 5.341, 0.629], [-2.518, 2.67, 0.629], [-3.777, 5.341, 0.629], [-2.518, 6.231, 0.629], [1.259, 1.78, 0.629], [-5.036, 9.792, 0.629], [-1.259, 1.78, 0.629], [0.0, 2.67, 0.629], [-5.036, 7.121, 1.888], [-3.777, 8.011, 1.888], [-2.518, 3.561, 1.888], [-1.259, 4.451, 1.888], [-2.518, 7.121, 1.888], [-3.777, 4.451, 1.888], [-5.036, 10.682, 1.888], [-6.294, 8.011, 1.888], [0.0, 3.561, 1.888], [1.259, 4.451, 1.888], [-3.777, 8.902, 3.147], [-5.036, 6.231, 3.147], [-1.259, 5.341, 3.147], [-2.518, 2.67, 3.147], [-3.777, 5.341, 3.147], [-2.518, 6.231, 3.147], [-6.294, 8.902, 3.147], [-5.036, 9.792, 3.147], [-1.259, 1.78, 3.147], [0.0, 2.67, 3.147], [-5.035, 7.126, 4.392], [-3.772, 8.012, 4.396], [-6.299, 8.013, 4.398], [-3.769, 4.444, 4.4], [-2.512, 7.12, 4.397], [2.511, 3.565, 4.403], [-2.512, 3.556, 4.423], [1.25, 4.452, 4.421], [-1.255, 4.445, 4.423], [-0.006, 3.562, 4.424], [-5.036, 6.227, 5.637], [-3.781, 5.375, 5.64], [-3.773, 8.917, 5.638], [-5.036, 9.757, 5.644], [-2.518, 6.228, 5.664], [-6.304, 8.908, 5.664], [-0.004, 2.681, 5.709], [-1.262, 5.337, 5.7], [-2.526, 2.666, 5.722], [-1.252, 1.786, 5.718], [-2.527, 7.188, 6.838], [-6.295, 7.949, 6.838], [-3.807, 7.996, 6.844], [-4.995, 10.644, 6.875], [-5.013, 7.143, 6.848], [-3.828, 4.492, 6.874], [-2.586, 3.65, 6.929], [1.316, 4.368, 6.929], [0.009, 3.571, 7.019], [-1.281, 4.448, 7.011], [0.119, 1.644, 8.461], [-1.389, 6.373, 8.46], [-4.57, 9.118, 8.531], [-4.256, 6.013, 8.531], [-1.896, 2.225, 9.803], [-5.897, 7.304, 9.92], [-2.928, 7.827, 9.92], [-2.479, 4.808, 9.917], [1.212, 3.205, 9.918], [-0.095, 1.205, 11.477], [-1.174, 6.808, 11.477], [-4.647, 9.003, 11.49], [-4.181, 6.124, 11.483], [-0.632, 4.006, 11.467], [-5.92, 7.219, 12.953], [-2.908, 7.906, 12.952], [-2.417, 5.042, 12.947], [-1.894, 2.227, 12.938], [1.153, 2.972, 12.949], [-4.668, 8.979, 14.474], [-4.161, 6.139, 14.459], [-1.137, 6.854, 14.466], [-0.632, 4.008, 14.473], [-0.125, 1.168, 14.459], [-5.946, 7.175, 15.983], [-2.899, 7.92, 15.994], [-2.377, 5.104, 15.984], [-1.885, 2.241, 15.981], [1.127, 2.929, 15.979]]}}], "notes_on_the_results": {"notes": ["the chemical potentials given are in the middle of the range that the two crystals allow; the search could add or remove atoms at those, as if from a reservoir, and the interface energy includes what that gained; had the two crystals been their only source, with pure elements left over, the same cells would give about 4.5 J/m², or less if those elements reacted in turn"]}, "run_times": ["structure search with the learned potential PET-MAD, 5 runs (110 to 198 atoms): 559 to 1,182 s each on 16 vCPUs (AMD EPYC).", "r²SCAN relaxation in our DFT code, 4 runs (110 to 198 atoms): 195 to 387 s each on 16 vCPUs (AMD EPYC, Intel Xeon).", "r²SCAN single point in our DFT code (110 atoms): 240 s on 16 vCPUs (Intel Xeon).", "r²SCAN single point in our DFT code, 3 runs (134 to 198 atoms): 154 to 233 s each on 16 vCPUs (AMD EPYC, Intel Xeon)."]}